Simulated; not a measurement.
{"formula": "AmBr2", "space_group": "Pnma", "property": "orbital make-up of the electronic states", "method": {"name": "r²SCAN+rVV10, with Löwdin's projections of the states", "program": "our DFT code", "known_error": "In our tests on 61 crystals, our DFT code and VASP agreed within 0.05 eV on a centre and 1 point on a share nine times in ten, but another choice of orbitals often changes a share by 10 to 60% of itself, and typically moves a centre by 0.1 eV, or by 0.3 for an early metal's d and 0.7 for a metal's p."}, "notes": ["Our DFT code projects the states on free atoms' orbitals, made orthogonal by Löwdin's method, and our own script averages over energy, so counts and shares are approximate.", "A shell's centre is the mean energy of the middle 80% of its filled states, over all its element's atoms, and its marks are the means around their 10% and 90% points. Its count includes its share of the bonds, so a formally empty shell has one too.", "Energies are from the valence-band top, and states are counted down to −12 eV, or −17 for Am 6d and Br 4p. A shell may have gaps between its marks, so its centre is a mean and needn't be a level. Weight in a distant band can pull a mark far out, and the centre too.", "In reality the 5f states of Am are much changed by spin–orbit coupling and by correlation, which are left out, so their figures are only a rough guide.", "The shares of the highest filled and the lowest empty state are means over any states that are degenerate with them. Those within 0.3 eV can differ, since a flatter band nearby can outweigh that state.", "The rest of the states lies in shells that aren't named, such as most elements' outer s, or in no orbital, as between the atoms. At the lowest empty state it is so large that the named shells are a poor description. Most metals' empty p shells aren't projected on, so their neighbours' counts and shares take in part of that weight.", "The d shell of Am is wide enough to take in part of the neighbours' states, so its weight in the filled states can be too high.", "These states are calculated without spin–orbit coupling, which would split Br 4p.", "The remaining notes are on the crystal's structure and ground state.", "Nearly all the compounds of Am from which the hull is built are copies of like elements' compounds, so a missing competing phase is likelier than usual.", "In our tests against measurement, r²SCAN bound trivalent americium too weakly, by about 0.8 eV for each Am atom, and tetravalent by 0.4. So it can make americium divalent where it really isn't.", "r²SCAN puts the filled 5f levels of americium too high and the empty ones too low, so the real gap may be much wider than r²SCAN's, as it was by 1.5 to 2 eV in our tests of three dioxides.", "With spin–orbit coupling a gap in r²SCAN+rVV10 is usually too narrow, so it needn't be nearer the real one than the gap without.", "r²SCAN+rVV10 can choose the wrong magnetic order, or give one to a crystal that really has none."], "structure": {"cell": {"a": 11.178, "b": 4.524, "c": 7.687}, "sites": [["Am", "4c", 0.1739, 0.25, 0.1329], ["Br", "4c", 0.3822, 0.25, 0.8811], ["Br", "4c", 0.3933, 0.25, 0.3755]], "relaxed_in": "r²SCAN+rVV10", "starting_structure": "a guess, made by putting other elements into another crystal's structure, with its cell estimated from like compounds, by learned potentials and a fit to DFT's volumes"}, "values": {"filled_shells": {"Am 6d": {"electrons_per_atom": 1.3, "centre_eV": null, "lower_mark_eV": null, "upper_mark_eV": -3.5}, "Am 5f": {"electrons_per_atom": 7.0, "centre_eV": -0.26, "lower_mark_eV": -0.4, "upper_mark_eV": -0.1}, "Br 4p": {"electrons_per_atom": 5.3, "centre_eV": -4.74, "lower_mark_eV": -5.8, "upper_mark_eV": -3.9}}, "shares_within_0.3_eV_of_the_valence_band_top_percent": {"Am 5f": 97, "Br 4p": 2, "Am 6d": 1, "the rest": 1}, "shares_within_0.3_eV_of_the_conduction_band_bottom_percent": {"Am 6d": 72, "Br 4p": 7, "Am 5f": 2, "the rest": 19}, "shares_of_the_highest_filled_state_percent": {"Am 5f": 91, "Br 4p": 8, "Am 6d": 1, "the rest": 1}, "shares_of_the_lowest_empty_state_percent": {"Am 6d": 5, "Am 5f": 4, "Br 4p": 3, "the rest": 88}, "other_spins_edge_below_the_valence_band_top_eV": 3.6, "other_spins_edge_above_the_conduction_band_bottom_eV": 0.51, "top_and_bottom_have_opposite_spins": false}, "ground_state": {"method": "r²SCAN+rVV10", "program": "our DFT code", "energy_above_hull_meV_per_atom": 15, "magnetic_order": "ferromagnetic"}, "notes_on_the_results": {"notes": ["Part of Am 6d lies far down, among the s bands, which pull its lower mark down to −16.7 eV, and can pull its centre too, which comes out at −6.55 eV, so neither is given as a value.", "The remaining notes are on the crystal's structure and ground state.", "The crystal lies 15 meV per atom above another structure of this formula, one built by analogy with a form of EuBr₂, in space group P4/n."]}, "run_times": {"this_property": ["Our DFT code, r²SCAN+rVV10 single point with density of states (12 atoms, 72 k-points, 480-point k-mesh for the density of states, spin-polarised): 1.7 min on 16 vCPUs (Intel Xeon)."]}}